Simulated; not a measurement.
{"formula": "MgPtNpO6", "space_group": "P-31c", "property": "orbital make-up of the electronic states", "method": {"name": "r²SCAN, with Löwdin's projections of the states", "program": "our DFT code", "known_error": "In our tests on 61 crystals, our DFT code and VASP agreed within 0.05 eV on a centre and 1 point on a share nine times in ten, but another choice of orbitals often changes a share by 10 to 60% of itself, and typically moves a centre by 0.1 eV, or by 0.3 for an early metal's d and 0.7 for a metal's p."}, "notes": ["Our DFT code projects the states on free atoms' orbitals, made orthogonal by Löwdin's method, and our own script averages over energy, so counts and shares are approximate.", "A shell's centre is the mean energy of the middle 80% of its filled states, over all its element's atoms, and its marks are the means around their 10% and 90% points. Its count includes its share of the bonds, so a formally empty shell has one too.", "What a shell has below the lowest energy that is counted, as in the 2s bands of N, O and F, is left out, so its count can be short.", "Energies are from the valence-band top, and states are counted down to −12 eV. A shell may have gaps between its marks, so its centre is a mean and needn't be a level. Weight in a distant band can pull a mark far out, and the centre too.", "In reality the 5f states of Np are much changed by spin–orbit coupling and by correlation, which are left out, so their figures are only a rough guide.", "The shares of the highest filled and the lowest empty state are means over any states that are degenerate with them. Those within 0.3 eV can differ, since a flatter band nearby can outweigh that state.", "The rest of the states lies in shells that aren't named, such as most elements' outer s, or in no orbital, as between the atoms. Most metals' empty p shells aren't projected on, so their neighbours' counts and shares take in part of that weight.", "The d shell of Np is wide enough to take in part of the neighbours' states, so its weight in the filled states can be too high.", "These states are calculated without spin–orbit coupling, which would split Pt 5d.", "The remaining notes are on the crystal's structure and ground state.", "A partly filled 5f shell has several states in r²SCAN, and a calculation can end in one that is up to 0.1 eV per atom above the lowest, with another gap and another ranking of the magnetic orders.", "The ground state's moments on neptunium are the spins alone, without the orbital moments that spin–orbit coupling brings. The real moments on neptunium, and their order, may be quite different, or they may vanish.", "r²SCAN puts the filled 5f levels of neptunium too high and the empty ones too low, so the real gap may be much wider than r²SCAN's, as it was by 1.5 to 2 eV in our tests of three dioxides.", "With spin–orbit coupling a gap in r²SCAN is usually too narrow, so it needn't be nearer the real one than the gap without.", "r²SCAN can choose the wrong magnetic order, or give one to a crystal that really has none."], "caution": "The crystal's structure or ground state is in some doubt; see the notes after the results.", "structure": {"cell": {"a": 5.192, "c": 9.214}, "sites": [["Mg", "2b", 0, 0, 0], ["Pt", "2c", "1/3", "2/3", 0.25], ["Np", "2d", "2/3", "1/3", 0.25], ["O", "12i", 0.0093, 0.3424, 0.1296]], "relaxed_in": "r²SCAN", "starting_structure": "a calculated one from the Alexandria database"}, "values": {"filled_shells": {"Pt 5d": {"electrons_per_atom": 7.5, "centre_eV": -3.96, "lower_mark_eV": -6.2, "upper_mark_eV": -0.4}, "Np 6d": {"electrons_per_atom": 1.6, "centre_eV": -4.27, "lower_mark_eV": -6.2, "upper_mark_eV": -1.7}, "Np 5f": {"electrons_per_atom": 3.6, "centre_eV": -1.5, "lower_mark_eV": -3.9, "upper_mark_eV": 0.0}, "O 2p": {"electrons_per_atom": 4.7, "centre_eV": -3.01, "lower_mark_eV": -5.8, "upper_mark_eV": -0.7}}, "shares_within_0.3_eV_of_the_valence_band_top_percent": {"O 2p": 44, "Np 5f": 35, "Pt 5d": 18, "Np 6d": 1, "the rest": 2}, "shares_within_0.3_eV_of_the_conduction_band_bottom_percent": {"Np 5f": 74, "O 2p": 14, "Pt 5d": 9, "the rest": 2}, "shares_of_the_highest_filled_state_percent": {"Np 5f": 65, "O 2p": 18, "Pt 5d": 16, "the rest": 1}, "shares_of_the_lowest_empty_state_percent": {"Np 5f": 76, "O 2p": 12, "Pt 5d": 10, "Np 6d": 1, "the rest": 2}, "other_spins_edge_below_the_valence_band_top_eV": 0.06, "other_spins_edge_above_the_conduction_band_bottom_eV": 0.09, "top_and_bottom_have_opposite_spins": false}, "ground_state": {"method": "r²SCAN", "program": "our DFT code", "energy_above_hull_meV_per_atom": 41, "magnetic_order": "ferromagnetic", "kind_of_order_is_decided_in_this_method": false}, "notes_on_the_results": {"notes": ["The remaining notes are on the crystal's structure and ground state.", "The magnetic order is undecided, since the lowest states are too close to rank with confidence."]}, "run_times": {"this_property": ["Our DFT code, r²SCAN single point with density of states (18 atoms, 108 k-points, 1,014-point k-mesh for the density of states, spin-polarised): 38 s on 16 vCPUs (Intel Xeon)."]}}